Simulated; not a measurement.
{"material": "amorphous Al₆₄Si₂₉Mg₇ oxide", "family": "silicate glasses and oxynitrides", "design": {"base": "Al", "second": "Mg", "second_percent": 7, "third": "Si", "third_percent": 29, "fourth": null, "fourth_percent": 0, "nitrogen": 0}, "nominal_atomic_percent": {"Al": 24.52, "Mg": 2.68, "O": 61.69, "Si": 11.11}, "method": "One cell of this glass, which learned potentials quenched from the melt and DFT then relaxed. One cell's values scatter about the glass's. Springs kept the hot anions from pairing. So fast a quench leaves more disorder than a real glass has, and the composition may really crystallise or unmix. VASP then calculated the cells in r²SCAN+rVV10 at one k-point, without spin. A learned potential proposes how the ions follow a strain or a field, and directions in which it slides are pinned. That can leave one cell's modulus a fifth too high. The moduli are Voigt's averages, an upper bound. Neighbours are counted within 1.32 times the cation's usual distance to its three nearest anions, and their means are over the cations. The mean bond length averages each kind of bond's median. The formation energy is from the elements' crystals and molecules, with no correction. The electrons' responses are plain r²SCAN's. The spectrum is of independent electrons on a finer mesh, with the empty bands raised by HSE06's shift. Tauc's line is fitted where α is 30,000 to 200,000 per cm, and no gap is given where it ends well below the cells' lowest transitions. The index is at 633 nm, from ε∞ in a finite field, with that spectrum's dispersion.", "check_against_measurements": {"summary": "Against measurements on dense films and bulk glasses of oxides and oxynitrides, this method's mean error, and its root-mean-square error in a change, were: density 1% low and 5% (45 cases); Young's modulus 18% low and 21% (29 cases); index 1% high and 3% (34 cases); dielectric constant κ 3% low and 37% (76 cases); Tauc gap 13% low and 23% (31 cases, and 1 with no value). Over amorphous materials of all sorts, they were 1% high and 2% for 50 bond lengths, and 1% high and 13% for 53 coordination numbers. No formation energy or thermal conductivity was compared.", "properties": {"density": {"bar": "met", "least_change_taken_as_resolved": "12%"}, "Young's modulus": {"bar": "missed, with an error in a change of 21% (23% among films), against a bar of 11% and 64% for predicting no change", "least_change_taken_as_resolved": "26%"}, "refractive index": {"bar": "missed, with an error in a change of 4.1% among films, against a bar of 3.5% and 19% for predicting no change", "least_change_taken_as_resolved": "7%"}, "dielectric constant κ": {"bar": "missed, with an error in a change of 37% (45% among films), against a bar of 15% and 90% for predicting no change", "least_change_taken_as_resolved": "57%"}, "Tauc gap": {"bar": "missed, with an error in a change of 23%, against a bar of 9% and 39% for predicting no change", "least_change_taken_as_resolved": "26%"}, "mean bond length": {"bar": "missed, with an error in a change of 2.7% among films, against a bar of 2% and 22% for predicting no change", "least_change_taken_as_resolved": "4%"}, "mean coordination number": {"bar": "missed, with an error in a change of 13% (15% among films), against a bar of 10% and 69% for predicting no change", "least_change_taken_as_resolved": "17%"}}}, "atoms_in_the_cell": {"Al": 24, "Mg": 3, "O": 61, "Si": 11}, "density_g_per_cm3": 3.028, "youngs_modulus_gpa": 136.898, "mean_coordination": 4.5, "mean_bond_length_angstrom": 1.799, "formation_energy_ev_per_atom": -3.117, "static_dielectric_constant": 7.644, "refractive_index": 1.642, "tauc_gap_ev": 5.719, "bulk_modulus_gpa": 94.491, "shear_modulus_gpa": 54.388, "electronic_dielectric_constant": 2.659, "hse06_gap_between_levels_at_gamma_ev": 5.866, "failures": [], "structure_from_the_learned_potential": {"cubic_cell_side_angstrom": 10.328, "positions_angstrom": {"Al": [[9.016, 4.709, 2.27], [9.514, 9.066, 0.627], [6.542, 8.869, 0.218], [3.36, 2.503, 1.366], [2.428, 5.883, 9.214], [0.685, 6.48, 6.942], [3.357, 3.712, 5.834], [1.383, 5.316, 3.985], [5.245, 8.197, 5.77], [0.624, 6.058, 0.916], [4.313, 0.036, 2.068], [1.806, 9.328, 1.067], [5.038, 5.566, 0.398], [7.601, 6.223, 0.253], [4.378, 1.432, 4.492], [2.86, 10.231, 6.689], [1.734, 0.264, 3.983], [9.572, 4.762, 9.094], [4.428, 5.516, 3.823], [5.898, 3.115, 0.042], [2.628, 7.742, 4.891], [6.556, 9.657, 3.421], [6.176, 2.758, 7.07], [8.871, 7.888, 8.518]], "Mg": [[9.976, 8.759, 5.41], [8.873, 1.686, 4.636], [7.675, 5.983, 6.936]], "O": [[0.547, 7.876, 1.071], [4.754, 2.538, 5.878], [7.777, 5.696, 4.991], [1.199, 9.952, 7.168], [5.519, 2.242, 8.827], [1.411, 9.035, 4.613], [3.716, 0.688, 7.958], [3.562, 8.724, 6.142], [10.11, 1.094, 8.795], [6.59, 4.714, 0.157], [4.538, 6.085, 2.1], [8.23, 7.922, 0.139], [8.689, 10.231, 5.706], [1.841, 6.978, 8.083], [5.643, 9.852, 9.413], [7.823, 6.114, 2.439], [8.285, 3.604, 3.412], [2.502, 6.201, 0.66], [4.233, 5.695, 9.035], [9.326, 7.7, 3.937], [3.017, 4.452, 4.194], [9.549, 7.446, 6.89], [5.893, 9.472, 1.777], [2.323, 6.866, 3.171], [9.158, 5.236, 0.562], [7.569, 1.308, 7.524], [8.387, 6.139, 8.761], [1.955, 3.258, 6.735], [3.88, 5.162, 6.584], [7.326, 3.031, 5.638], [5.825, 6.955, 7.004], [0.344, 4.103, 4.793], [0.394, 5.206, 2.478], [1.472, 6.456, 5.402], [5.989, 7.108, 0.159], [4.154, 1.959, 2.834], [0.263, 10.325, 1.365], [8.105, 10.229, 0.673], [7.734, 0.673, 3.178], [7.698, 8.994, 7.957], [6.086, 9.782, 6.113], [10.07, 8.957, 9.203], [2.522, 0.011, 2.436], [4.347, 7.075, 4.626], [4.306, 3.797, 0.609], [2.812, 0.957, 5.194], [4.958, 10.213, 3.88], [9.271, 2.18, 1.534], [6.234, 4.522, 7.528], [6.68, 2.081, 1.138], [3.449, 8.506, 1.291], [0.899, 5.068, 9.689], [8.697, 3.275, 8.795], [9.779, 2.355, 6.514], [1.955, 10.002, 9.777], [0.36, 1.326, 3.585], [1.608, 2.449, 1.412], [6.754, 8.051, 4.177], [5.745, 4.441, 3.996], [10.23, 4.858, 7.273], [4.081, 1.084, 0.426]], "Si": [[0.786, 10.11, 8.703], [9.065, 1.971, 7.963], [0.47, 3.63, 6.298], [0.396, 1.54, 1.931], [5.024, 5.633, 7.554], [7.219, 4.171, 4.491], [7.504, 10.061, 6.803], [4.685, 0.769, 9.209], [7.954, 6.966, 3.839], [3.228, 7.037, 1.854], [7.908, 1.217, 1.607]]}}, "structure_relaxed_by_dft": {"cubic_cell_side_angstrom": 10.321, "positions_angstrom": {"Al": [[9.022, 4.684, 2.26], [9.507, 9.063, 0.628], [6.539, 8.862, 0.213], [3.366, 2.508, 1.365], [2.434, 5.908, 9.204], [0.675, 6.479, 6.936], [3.35, 3.703, 5.827], [1.379, 5.316, 3.984], [5.237, 8.19, 5.772], [0.632, 6.061, 0.919], [4.305, 0.013, 2.06], [1.801, 9.332, 1.077], [5.034, 5.564, 0.393], [7.598, 6.217, 0.275], [4.377, 1.43, 4.484], [2.857, 10.225, 6.686], [1.725, 0.267, 3.987], [9.569, 4.758, 9.096], [4.426, 5.511, 3.82], [5.899, 3.119, 0.039], [2.627, 7.737, 4.889], [6.551, 9.648, 3.421], [6.17, 2.756, 7.065], [8.857, 7.883, 8.516]], "Mg": [[9.962, 8.75, 5.395], [8.868, 1.68, 4.639], [7.692, 5.978, 6.932]], "O": [[0.546, 7.877, 1.079], [4.752, 2.533, 5.87], [7.775, 5.682, 4.986], [1.197, 9.944, 7.163], [5.523, 2.242, 8.822], [1.41, 9.029, 4.613], [3.713, 0.69, 7.95], [3.557, 8.714, 6.147], [10.101, 1.084, 8.798], [6.592, 4.714, 0.161], [4.537, 6.078, 2.097], [8.221, 7.918, 0.148], [8.683, 10.222, 5.704], [1.834, 6.994, 8.069], [5.638, 9.845, 9.406], [7.817, 6.095, 2.426], [8.28, 3.592, 3.404], [2.51, 6.229, 0.65], [4.233, 5.695, 9.022], [9.33, 7.678, 3.927], [3.009, 4.452, 4.19], [9.528, 7.438, 6.88], [5.899, 9.466, 1.775], [2.323, 6.863, 3.172], [9.165, 5.233, 0.563], [7.561, 1.303, 7.524], [8.385, 6.138, 8.767], [1.95, 3.246, 6.73], [3.884, 5.154, 6.568], [7.324, 3.017, 5.638], [5.829, 6.951, 6.992], [0.336, 4.107, 4.792], [0.403, 5.198, 2.475], [1.467, 6.453, 5.4], [5.982, 7.105, 0.165], [4.148, 1.964, 2.833], [0.26, 0.003, 1.363], [8.105, 10.226, 0.667], [7.731, 0.672, 3.177], [7.686, 8.987, 7.955], [6.08, 9.775, 6.095], [10.063, 8.941, 9.2], [2.509, 0.022, 2.44], [4.35, 7.077, 4.614], [4.304, 3.8, 0.599], [2.812, 0.955, 5.191], [4.946, 10.199, 3.87], [9.264, 2.19, 1.526], [6.244, 4.519, 7.523], [6.668, 2.08, 1.139], [3.459, 8.527, 1.317], [0.909, 5.083, 9.681], [8.695, 3.27, 8.807], [9.768, 2.35, 6.518], [1.958, 9.989, 9.775], [0.354, 1.329, 3.584], [1.611, 2.457, 1.407], [6.76, 8.042, 4.173], [5.742, 4.44, 3.992], [10.217, 4.857, 7.274], [4.079, 1.083, 0.429]], "Si": [[0.785, 10.096, 8.7], [9.054, 1.965, 7.969], [0.463, 3.626, 6.297], [0.397, 1.55, 1.929], [5.029, 5.628, 7.542], [7.215, 4.156, 4.487], [7.493, 10.057, 6.801], [4.682, 0.771, 9.204], [7.951, 6.947, 3.83], [3.236, 7.047, 1.861], [7.901, 1.22, 1.604]]}}, "run_times": ["melt and quench on the learned potential PET-MAD-S 1.6 (with VASP's single points, to correct its pressure), 6 runs (97 to 99 atoms): 4,395 to 5,677 s each on 4 vCPUs (AMD EPYC).", "r²SCAN+rVV10 relaxation in VASP, 6 runs (97 to 99 atoms): 194 to 323 s each on 16 vCPUs (AMD EPYC, Intel Xeon).", "r²SCAN response to a field in VASP, 4 runs (97 to 99 atoms): 561 to 1,141 s each on 16 vCPUs (AMD EPYC).", "r²SCAN+rVV10 force constants in VASP, 4 runs (97 to 99 atoms): 345 to 651 s each on 16 vCPUs (AMD EPYC).", "r²SCAN+rVV10 elastic constants in VASP, 6 runs (97 to 99 atoms): 570 to 1,417 s each on 16 vCPUs (AMD EPYC, Intel Xeon).", "HSE06 levels in VASP, 4 runs (97 to 99 atoms): 108 to 166 s each on 16 vCPUs (AMD EPYC).", "r²SCAN optical spectrum in VASP, 4 runs (97 to 99 atoms): 327 to 593 s each on 16 vCPUs (AMD EPYC, Intel Xeon)."]}